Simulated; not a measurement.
{"what": "The passage of one Nb atom through monolayer GaS with no defect.", "series": ["Metals through monolayer GaS with no defect (the metal changes)", "Nb through openings in monolayer GaS (the opening changes)", "Nb through sheets with no defect (the sheet changes)"], "method": "Plane-wave PAW DFT in our DFT code, with a smooth cutoff about 360 eV, Gaussian smearing of 0.01 eV, a dipole correction and a search for lower electronic states at each minimum and top. Structures, and every value that names no other method, are from r²SCAN+rVV10 on Γ alone, at its own lattice constant. The values of HSE06+rVV10, rev-vdW-DF2, RPBE are single points at those structures, and not their own minima or saddles. HSE06's rVV10 has our DFT code's own fitted damping. RPBE has no dispersion. Each value under energies includes the change that r²SCAN+rVV10 gave on a Γ-centred 3×3 k-mesh. The periodic cell is neutral, with one guest, and the sheet free-standing, with no substrate, metal film or field. Energies are static, with no zero-point or thermal terms, and with collinear spin and no spin–orbit coupling.", "search": "The learned potential PET-MAD-S 1.6 proposed the structures: it dropped the atom on up to ten spots of each face (or of one, where they're alike) and put it at 16 random places in the sheet, all within 2.7 Å of the cell's middle, and relaxed 5 ways through, of which 1 had its minima relaxed in DFT. The minima and tops given here were then relaxed in r²SCAN+rVV10, with every atom free and the cell fixed, the tops by a climbing elastic band. The atom was also dropped on any of the usual sites that those lacked in r²SCAN+rVV10 itself. The path is the lowest over all those hops, which may be joined through copies by symmetry. Hops that looked far lower than the highest weren't climbed. No path was tried on which the atom stays behind in place of one of the sheet's, so a lower route may exist.", "lab_check": "The barriers are unchecked, as we found no measured one for a metal's passage through a known opening. Against related measurements, mostly on supported sheets or bulk crystals, r²SCAN+rVV10 missed two of our marks. Taking a top under the free atom's energy plus 0.3 eV as passable, it gave 4 of 5 reported outcomes (3 of them inferred with DFT's help), but not the only one that was blocked, Au at bilayer silica. For K on graphene it gave a binding 46% (0.46 eV) stronger, and a height just over 7% lower, than those on graphite, against marks of 25% and 7%. It met our marks on 6 bond lengths in graphene's holes (1.2% off on average; 4 are EXAFS fits of N-doped carbon powders) and on adatoms' sites and magnetism (5 of 6 right, but not Co's site).", "known_errors": "The search can miss a lower path or minimum. A second one, with other random starts and twice the effort, moved 5 of 58 random cases' barriers by over 0.1 eV: one down by 0.4 eV (53%), and four up by 8 to 14%. Another learned potential led DFT to a barrier over 0.1 eV lower in 2 of 27 (by 4 to 5%), and to such a deeper minimum in 1 of 28 (by 7% of its binding). Cells about twice as large moved 10 barriers by 0.05 eV on average (1.5% of their mean, but 45% of the smallest), and their binding energies by up to 7%, though the cases that depend most on the k-mesh weren't among them. In 4 cases VASP, on the same structures, differed by up to 0.02 eV in the barrier (at most 8%) and up to 0.13 eV in the binding energy (29% of that one).", "definitions": "A minimum counts if the guest has pulled none of the sheet's atoms from its place, or else only where no other was found. A landing is the lowest such one that an atom dropped from that side relaxed into, which can lie within the sheet, or at which the proposed paths stopped at over 2.8 Å from the middle on that side, if the way from there has the same top. A barrier is the path's top over that landing, so it leaves out the energy to get away again afterwards. The binding energy is the free atom's and the empty sheet's, less that of the deepest minimum that counts, which needn't lie on the path. A height is over the sheet's middle plane, as that lies about the atom. The solid metal is bcc Nb. An atom is out of its place if it has lost over half of its bonds or, except at a landing, if the guest has taken its site. Such exchanges weren't searched for, and can lie much deeper.", "doubts": ["Some of these results are doubtful; see the notes after them."], "empty_sheet": {"cell": "Ga32S32", "unstrained_lattice_constant_A": 3.577, "faces_are_alike": true, "widest_straight_channel_radius_to_the_nuclei_A": 2.06, "cell_moment_muB": {"r²SCAN+rVV10": 0.0, "HSE06+rVV10": 0.0, "rev-vdW-DF2": 0.0, "RPBE": 0.0}, "highest_filled_and_lowest_empty_level_from_the_upper_vacuum_eV": {"r²SCAN+rVV10": [-6.58, -3.68], "HSE06+rVV10": [-6.94, -3.62]}}, "free_atom_moment_muB": {"r²SCAN+rVV10": 5.0, "HSE06+rVV10": 5.0, "rev-vdW-DF2": 5.0, "RPBE": 5.0}, "outcome": "A trap lies on the path, out of which the atom has to climb about 2.1 eV in r²SCAN+rVV10, more than the barrier from above. The highest hop stays outside the sheet, on one face, so the crossing itself is easier than the barrier. A negative barrier means that those single points put the top's structure under the landing's, so that they show no barrier at that structure.", "energies": {"barrier_from_above_eV": {"r²SCAN+rVV10": 0.11, "HSE06+rVV10": 0.05, "rev-vdW-DF2": -0.01, "RPBE": 0.15}, "binding_energy_eV": {"r²SCAN+rVV10": 3.18, "HSE06+rVV10": 3.28, "rev-vdW-DF2": 3.86, "RPBE": 3.04}, "top_over_the_free_atom_eV": {"r²SCAN+rVV10": -1.25, "HSE06+rVV10": -1.32, "rev-vdW-DF2": -1.7, "RPBE": -0.92}, "top_over_the_deepest_minimum_eV": {"r²SCAN+rVV10": 1.93, "HSE06+rVV10": 1.97, "rev-vdW-DF2": 2.16, "RPBE": 2.11}, "deepest_minimum_over_the_solid_metal_eV": {"r²SCAN+rVV10": 3.58}, "top_over_the_solid_metal_eV": {"r²SCAN+rVV10": 5.51}}, "agreement": {"barrier_from_above": "The 4 functionals span 0.16 eV (145% of r²SCAN+rVV10's value), and differ in sign.", "binding_energy": "The 4 functionals span 0.82 eV (26% of r²SCAN+rVV10's value), and agree on the sign.", "top_over_the_free_atom": "The 4 functionals span 0.78 eV (62% of r²SCAN+rVV10's value), and agree on the sign."}, "landing_from_above": {"height_A": 4.18, "nearest_neighbours_A": {"S": [2.49, 2.58]}, "guest_hirshfeld_moment_muB": 3.71, "guest_bader_charge_e": 0.64, "largest_move_of_a_sheet_atom_A": 0.24, "cell_moment_muB": {"r²SCAN+rVV10": 5.0, "HSE06+rVV10": 5.0, "rev-vdW-DF2": 5.0, "RPBE": 5.0}, "highest_filled_and_lowest_empty_level_from_the_upper_vacuum_eV": {"r²SCAN+rVV10": [-3.93, -3.39], "HSE06+rVV10": [-3.91, -3.25]}}, "deepest_minimum": {"height_A": 0.0, "nearest_neighbours_A": {"Ga": [2.57, 2.57, 2.57, 2.57, 2.57, 2.57], "S": [2.83, 2.83]}, "guest_hirshfeld_moment_muB": 0.6, "guest_bader_charge_e": 0.67, "sheet_bonds_opened": ["Ga–Ga from 2.44 to 3.16 Å", "Ga–Ga from 2.44 to 2.95 Å", "Ga–Ga from 2.44 to 3.14 Å"], "largest_move_of_a_sheet_atom_A": 0.54, "cell_moment_muB": {"r²SCAN+rVV10": 1.0, "HSE06+rVV10": 1.0, "rev-vdW-DF2": 1.0, "RPBE": 1.0}, "highest_filled_and_lowest_empty_level_from_the_upper_vacuum_eV": {"r²SCAN+rVV10": [-5.35, -4.49], "HSE06+rVV10": [-5.67, -4.36]}}, "top_of_the_path": {"height_A": 3.75, "nearest_neighbours_A": {"S": [2.48, 2.48], "Ga": [2.69]}, "guest_hirshfeld_moment_muB": 3.53, "guest_bader_charge_e": 0.76, "largest_move_of_a_sheet_atom_A": 0.2, "cell_moment_muB": {"r²SCAN+rVV10": 3.0, "HSE06+rVV10": 3.0, "rev-vdW-DF2": 3.0, "RPBE": 3.0}, "about_the_moments": "On the finer k-mesh r²SCAN+rVV10 gives the cell 5.0 μB, so these moments, and the splitting of any levels, come partly from the coarser one.", "highest_filled_and_lowest_empty_level_from_the_upper_vacuum_eV": {"r²SCAN+rVV10": [-3.84, -3.4], "HSE06+rVV10": [-3.96, -3.28]}, "energy_of_bending_the_sheet_alone_eV": 0.32}, "lower_minimum_with_an_atom_of_the_sheet_out_of_its_place": {"under_the_deepest_that_counts_eV": 0.2, "height_A": 2.81, "from_the_axis_A": 1.0, "nearest_neighbours_A": {"S": [2.15, 2.63, 2.63], "Ga": [2.58, 2.58, 2.89]}, "sheet_bonds_opened": ["Ga–S from 2.33 to 4.01 Å", "Ga–S from 2.33 to 3.21 Å", "Ga–S from 2.33 to 4.01 Å"]}, "path": {"about": "From above to below, in r²SCAN+rVV10, without the finer mesh. Energies count from the landing from above, and the images' include the smearing's entropy.", "steps": [{"minimum_eV": 0.0, "height_A": 4.18, "nearest_neighbours_A": {"S": [2.49, 2.58]}}, {"hop": "climbed", "top_eV": 0.1, "images_height_A": [4.18, 4.12, 3.75, 2.95, 2.77, 2.8, 2.81], "images_eV": [0.0, 0.02, 0.1, -1.17, -1.55, -1.7, -2.03], "images_cell_moment_muB": [5.0, 5.0, 5.0, 1.0, 1.0, 1.0, 1.0]}, {"minimum_eV": -2.03, "height_A": 2.81, "nearest_neighbours_A": {"S": [2.15, 2.63, 2.63], "Ga": [2.58, 2.58, 2.89]}}, {"hop": "climbed", "top_eV": 0.01, "images_height_A": [2.81, 2.23, 1.02, 0.52, 0.06, 0.38, 0.17, 0.0], "images_eV": [-2.03, -1.21, 0.01, -0.38, -1.5, -0.53, -0.86, -1.83], "images_cell_moment_muB": [1.0, 1.0, 1.0, 1.0, 1.0, 1.0, 1.0, 1.0], "its_dips_relaxed": [{"minimum_eV": -1.83, "height_A": 0.0, "nearest_neighbours_A": {"Ga": [2.57, 2.57, 2.57, 2.57, 2.57, 2.57], "S": [2.83, 2.83]}}]}, {"minimum_eV": -1.83, "height_A": 0.0, "nearest_neighbours_A": {"Ga": [2.57, 2.57, 2.57, 2.57, 2.57, 2.57], "S": [2.83, 2.83]}}, {"hop": "climbed", "top_eV": 0.01, "images_height_A": [0.0, -0.08, -0.4, -0.83, -1.02, -1.43, -2.45, -2.81], "images_eV": [-1.83, -1.3, -0.47, -0.43, 0.01, -0.58, -1.57, -2.03], "images_cell_moment_muB": [1.0, 1.0, 1.0, 1.0, 1.0, 1.0, 1.0, 1.0]}, {"minimum_eV": -2.03, "height_A": -2.81, "nearest_neighbours_A": {"S": [2.15, 2.63, 2.63], "Ga": [2.58, 2.58, 2.89]}}, {"hop": "climbed", "top_eV": 0.1, "images_height_A": [-2.81, -3.15, -3.12, -3.28, -3.74, -4.15, -4.18], "images_eV": [-2.03, -1.24, -1.22, -1.08, 0.1, 0.01, 0.0], "images_cell_moment_muB": [1.0, 1.0, 1.0, 1.0, 3.0, 5.0, 5.0]}, {"minimum_eV": 0.0, "height_A": -4.18, "nearest_neighbours_A": {"S": [2.49, 2.58]}}]}, "structures": {"about": "Cartesian positions in Å, from r²SCAN+rVV10, of the guest and of 24 of the sheet's atoms about its way.", "cell": [[14.308, 0.0, 0.0], [-7.154, 12.391, 0.0], [0.0, 0.0, 19.0]], "empty": ["Ga 0.00 2.07 1.22", "Ga 0.00 2.07 -1.22", "S 1.79 1.03 2.29", "S 1.79 1.03 -2.29", "S 0.00 4.13 2.29", "S 0.00 4.13 -2.29", "Ga 1.79 -1.03 1.22", "Ga 1.79 -1.03 -1.22", "S 3.58 -2.07 2.29", "S 3.58 -2.07 -2.29", "Ga 3.58 2.07 1.22", "Ga 3.58 2.07 -1.22", "S -3.58 -2.07 2.29", "S -3.58 -2.07 -2.29", "Ga -3.58 2.07 1.22", "Ga -3.58 2.07 -1.22", "S -1.79 1.03 2.29", "S -1.79 1.03 -2.29", "Ga 0.00 -4.13 1.22", "Ga 0.00 -4.13 -1.22", "Ga -1.79 -1.03 1.22", "Ga -1.79 -1.03 -1.22", "S 0.00 -2.07 2.29", "S 0.00 -2.06 -2.29"], "landing_from_above": ["Nb -0.87 -0.15 4.17", "Ga 0.07 2.12 1.18", "Ga 0.03 2.07 -1.25", "S 1.78 1.05 2.32", "S 1.80 1.01 -2.30", "S 0.01 4.14 2.31", "S 0.00 4.14 -2.31", "Ga 1.76 -1.04 1.25", "Ga 1.77 -1.05 -1.20", "S 3.57 -2.07 2.30", "S 3.57 -2.07 -2.26", "Ga 3.58 2.07 1.23", "Ga 3.58 2.06 -1.22", "S -3.58 -2.06 2.29", "S -3.60 -2.08 -2.32", "Ga -3.66 2.11 1.23", "Ga -3.58 2.06 -1.21", "S -1.76 1.03 2.17", "S -1.78 1.02 -2.26", "Ga 0.04 -4.10 1.21", "Ga 0.00 -4.22 -1.23", "Ga -1.79 -1.10 1.16", "Ga -1.77 -1.09 -1.27", "S -0.05 -1.91 2.47", "S 0.02 -2.12 -2.30"], "deepest_minimum": ["Nb -1.67 0.97 0.00", "Ga 0.00 2.12 1.58", "Ga 0.00 2.12 -1.58", "S 1.86 1.02 2.40", "S 1.86 1.02 -2.40", "S 0.02 4.24 2.45", "S 0.02 4.24 -2.45", "Ga 1.73 -1.00 1.23", "Ga 1.73 -1.00 -1.23", "S 3.55 -2.05 2.25", "S 3.55 -2.05 -2.25", "Ga 3.58 2.06 1.22", "Ga 3.58 2.06 -1.22", "S -3.66 -2.14 2.44", "S -3.66 -2.14 -2.44", "Ga -3.50 2.01 1.47", "Ga -3.49 2.01 -1.48", "S -1.77 1.02 2.83", "S -1.77 1.02 -2.83", "Ga 0.00 -4.13 1.22", "Ga 0.00 -4.13 -1.22", "Ga -1.84 -1.05 1.57", "Ga -1.84 -1.05 -1.57", "S 0.04 -2.12 2.39", "S 0.04 -2.12 -2.39"], "top_of_the_path": ["Nb -1.00 -0.58 3.75", "Ga 0.02 2.12 1.21", "Ga 0.01 2.08 -1.23", "S 1.74 1.01 2.31", "S 1.79 1.03 -2.30", "S 0.02 4.16 2.30", "S 0.00 4.14 -2.30", "Ga 1.85 -1.04 1.21", "Ga 1.81 -1.03 -1.23", "S 3.61 -2.07 2.30", "S 3.59 -2.07 -2.30", "Ga 3.55 2.05 1.23", "Ga 3.58 2.07 -1.22", "S -3.60 -2.08 2.30", "S -3.56 -2.06 -2.26", "Ga -3.67 2.13 1.21", "Ga -3.60 2.08 -1.23", "S -1.84 1.22 2.27", "S -1.79 1.04 -2.26", "Ga 0.01 -4.24 1.21", "Ga 0.00 -4.16 -1.23", "Ga -1.80 -1.04 1.23", "Ga -1.78 -1.03 -1.20", "S 0.14 -2.20 2.27", "S 0.00 -2.07 -2.26"]}, "notes_on_the_results": {"doubts": ["The top is a crossing of two electronic states, and not a smooth saddle. Other functionals would put that crossing elsewhere, so their single points there are probably too low."]}, "run_times": ["relaxation with r²SCAN+rVV10 in our DFT code (4 atoms): 8 s on 8 vCPUs (AMD EPYC).", "starting structures, relaxed by the learned potential PET-MAD-S 1.6 (64 atoms): 28 s on 4 vCPUs (AMD EPYC).", "r²SCAN+rVV10 relaxations in our DFT code, with searches for lower electronic states, 12 runs (64 to 65 atoms): 24 to 424 s each on 16 vCPUs (AMD EPYC, AMD EPYC 9755, Intel Xeon).", "a search for resting places and paths, by the learned potential PET-MAD-S 1.6 (65 atoms): 719 s on 8 vCPUs (Intel Xeon).", "r²SCAN+rVV10 climbing elastic band in our DFT code, with a search for lower electronic states at its top, 4 runs (65 atoms): 987 to 1,365 s each on 16 vCPUs (AMD EPYC, AMD EPYC 9755, Intel Xeon).", "single points in our DFT code, with searches for lower electronic states, by r²SCAN+rVV10, rev-vdW-DF2, RPBE, 5 runs (1 to 65 atoms): 78 to 850 s each on 16 vCPUs (AMD EPYC, Intel Xeon).", "HSE06+rVV10 single point in our DFT code, started from r²SCAN+rVV10's, with searches for lower electronic states, 4 runs (1 to 65 atoms): 16 to 32 s each on one H100.", "single points in our DFT code, with searches for lower electronic states, by r²SCAN+rVV10 (64 atoms): 36 s on 16 vCPUs (AMD EPYC).", "HSE06+rVV10 single point in our DFT code, started from r²SCAN+rVV10's, with searches for lower electronic states (64 atoms): 24 s on one H200.", "r²SCAN+rVV10 relaxation of the solid metal in our DFT code (1 atoms): 10 s on 8 vCPUs (AMD EPYC)."]}